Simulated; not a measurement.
{"formula": "Rb3TlO2", "space_group": "Pmmn", "property": "band gap under pressure", "method": {"name": "r²SCAN+rVV10, from cells of slightly less and more volume with the shape and atoms relaxed, at 0 K", "program": "dft", "known_error": "In our tests of r²SCAN on nine mostly stiff crystals without moments, the gap's dE/d ln V was on average 1.0 eV from the measured one and its dE/dP 7 meV per GPa, though a soft crystal's error per GPa can be many times that."}, "notes": ["The slopes leave out spin–orbit coupling, which can change them.", "The remaining notes are on the crystal's structure and ground state.", "The gap in r²SCAN+rVV10 is typically 20 to 30% too narrow, by our tests."], "caution": "Some of these results are doubtful; see the notes after them.", "values": {"gap_slope_with_pressure_meV_per_GPa": -25.6, "gap_slope_with_log_volume_eV": 0.45, "least_direct_gap_slope_with_log_volume_eV": 1.04, "hydrostatic_bulk_modulus_GPa": 17.7}, "structure": {"origin_choice": 2, "cell": {"a": 4.143, "b": 12.452, "c": 6.271}, "sites": [["Rb", "2a", 0.25, 0.25, 0.0671], ["Rb", "4e", 0.25, 0.5101, 0.7573], ["Tl", "2b", 0.25, 0.75, 0.3799], ["O", "4e", 0.25, 0.6207, 0.1406]], "relaxed_in": "r²SCAN+rVV10", "starting_structure": "a calculated one from the Alexandria database"}, "ground_state": {"method": "r²SCAN+rVV10", "program": "dft", "energy_above_hull_meV_per_atom": 0, "band_gap_eV": 1.16, "band_gap_with_spin_orbit_eV": 1.18, "magnetic_order": "none"}, "notes_on_the_results": {"notes": ["With 2% less and more volume (steps of 0.02 in ln V), and the shape and atoms relaxed, the pressure changes by +0.38 and −0.33 GPa, which is a bulk modulus of 17.7 GPa. Each 1% of volume changes a by 0.34%, b by 0.15% and c by 0.51%.", "The r²SCAN+rVV10 gap changes by −10 meV when squeezed and by +9 meV when stretched, so dE/d ln V is 0.45 eV and dE/dP is −25.6 meV per GPa.", "The least direct gap changes by −22 meV when squeezed and by +20 meV when stretched, so its dE/d ln V is 1.04 eV and its dE/dP is −58.7 meV per GPa.", "A slope of under 1 eV in the volume is within the method's error, so even its sign is unsure.", "The remaining notes are on the crystal's structure and ground state.", "The crystal's relaxation began in space group P-1 with 12 atoms in the primitive cell, and ended within 0.03 Å of the higher symmetry of space group Pmmn."]}, "run_times": {"this_property": ["r²SCAN+rVV10 relaxation in a fixed cell, 9 runs (12 atoms, 120 k-points): from 13 s (2 steps) to 36 s (4 steps) on 16 vCPUs (Intel Xeon), summing to 3.4 min.", "r²SCAN+rVV10 single point with band energies, 3 runs (12 atoms, 30 k-points): from 6 s (bands at 62 k-points) to 10 s (bands at 67 k-points) on 16 vCPUs (Intel Xeon), summing to 26 s.", "Together these used 61 vCPU-minutes."]}}